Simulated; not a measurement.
{"formula": "IrSbSe4", "space_group": "C2/m", "property": "Mössbauer parameters", "of": {"nucleus": "121Sb"}, "method": {"name": "r²SCAN+rVV10", "program": "dft", "known_error": "In our tests its isomer shifts missed 16 measured ones by 0.5 mm/s on average, and its quadrupole couplings missed 83 measured ones of various elements, three of them Sb's, by 10% in the median."}, "notes": ["The parameters are for atoms at rest. Velocities are for the γ ray of 37.13 keV. The coupling is eQVzz, for the ground level's tabulated quadrupole moment Q of −543 mb (Stone, IAEA, INDC(NDS)-0833, 2021).", "The isomer shift is against InSb, from the density at the nucleus by a straight line that is fitted to the measured shifts of 16 sites. In our tests that line put InSb itself at +0.47 mm/s, and not at zero. How well it ranks similar crystals hasn't been tested.", "Spin–orbit coupling is left out, which can move the gradients at and beside Ir and Sb. In our tests it moved some heavy elements' by next to nothing, and Bi's in Bi₂Se₃ by over half.", "The remaining notes are on the crystal's structure and ground state.", "Without spin–orbit coupling, a narrow gap in r²SCAN+rVV10 of a compound of Sb, Te, Hg or Tl can be too wide as well as too narrow."], "structure": {"cell": {"a": 13.192, "b": 3.764, "c": 6.516, "beta": 117.69}, "sites": [["Ir", "2a", 0, 0, 0], ["Sb", "2d", 0, 0.5, 0.5], ["Se", "4i", 0.1271, 0, 0.8128], ["Se", "4i", 0.3846, 0, 0.742]], "relaxed_in": "r²SCAN+rVV10", "starting_structure": "a calculated one from the Alexandria database"}, "values": {"sites": {"Sb": {"isomer_shift_mm_per_s": -0.63, "quadrupole_coupling_mm_per_s": 4.21, "Vzz_1e21_V_per_m2": -9.6, "asymmetry": 0.57, "Vzz_axis": "at 24° to its shortest bond (to Se)"}}}, "ground_state": {"method": "r²SCAN+rVV10", "program": "dft", "energy_above_hull_meV_per_atom": 0, "magnetic_order": "none"}, "notes_on_the_results": {"notes": ["By Löwdin's projections, Sb's valence shell holds 1.59 s and 2.60 p electrons, of which the p orbital along the axis of Vzz holds 0.89 electrons, and the two across it 0.85 each on average. These counts move charge from anions to cations, so they compare only between sites with like neighbours, and to about 0.03 electron. In our tests an imbalance of under 0.2 electron followed the gradient poorly. In a few test crystals an s electron was worth about −19 mm/s of shift, and a p electron +1."]}, "run_times": {"this_property": ["r²SCAN+rVV10 single point with electric field gradients (6 atoms, 288 k-points): 17 s on 4 vCPUs (AMD EPYC).", "r²SCAN+rVV10 single point (6 atoms, 288 k-points): 26 s on 4 vCPUs (AMD EPYC).", "Together these used 2.9 vCPU-minutes."]}}